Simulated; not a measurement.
{"formula": "UMoO5", "space_group": "C2/c", "property": "refractive index and optical absorption", "method": {"name": "r²SCAN+U by independent particles, moved to HSE06's gap, without excitons, local fields, phonons or spin–orbit coupling", "program": "dft", "known_error": "We have no test on magnets, and in our tests on 54 other crystals with direct gaps over 1.2 eV, it missed the refractive index measured below the gap by 3% on average."}, "notes": ["In a magnet one shift for all transitions is crude, and those within an ion's own shell, which colour many such crystals, are missing. With uranium, spin–orbit coupling could lower the edge by anything from almost nothing to about 1.2 eV, and no value from this spectrum is corrected for that. If p, d or f levels of uranium form a band edge, spin–orbit coupling mixes them, which can brighten a weak or forbidden transition, though not one that parity forbids, and can shrink the spread between polarisations. r²SCAN+U misplaces the f levels of uranium, so the transitions from or to them are unreliable.", "Spin–orbit coupling, which is left out, may change the gap and this spectrum.", "The onsets share the error of HSE06's gap. In our one test on a magnet of a 4d or 5d metal HSE06's gap was about 2 eV wider than the measured one, and in 44 magnetic insulators of 3d metals it missed by 0.7 eV on average.", "Coordinates of k are in the reciprocal axes of the conventional cell.", "The remaining notes are on the crystal's structure and ground state.", "The gap in r²SCAN+U may be too narrow, but a U on Mo or W can also open a gap in a crystal that is really a metal.", "r²SCAN+U can choose the wrong magnetic order, or give one to a crystal that really has none."], "caution": "Some of these results are doubtful; see the notes after them.", "structure": {"cell": {"a": 8.707, "b": 6.476, "c": 7.477, "beta": 114.87}, "sites": [["U", "4e", 0, 0.4595, 0.25], ["Mo", "4a", 0, 0, 0], ["O", "4e", 0, 0.0766, 0.25], ["O", "8f", 0.0134, 0.3058, 0.9653], ["O", "8f", 0.2394, 0.4603, 0.3643]], "relaxed_in": "r²SCAN+U (U = 1 eV on uranium and 2.7 eV on Mo)", "starting_structure": "a calculated one from the Alexandria database"}, "values": {"refractive_index_at_long_wavelengths": 3.33, "electronic_permittivity": 11.6, "refractive_index_at_589_nm": 1.86, "refractive_index_at_589_nm_by_polarisation": {"along c": 0.87, "along b": 1.87, "perpendicular to the bc plane": 2.84}, "birefringence_at_long_wavelengths": 1.649, "birefringence_at_589_nm": 1.97, "abbe_number": null, "onset_of_direct_absorption_at_1_per_μm_eV": 0.75, "onset_above_band_gap_eV": 0.07, "onset_of_direct_absorption_at_10_per_μm_eV": 0.93, "direct_absorption_at_589_nm_per_μm": 21, "efficiency_of_an_ideal_solar_cell_0.5_μm_thick_by_direct_absorption_percent": 21.3}, "ground_state": {"method": "r²SCAN+U", "program": "dft", "energy_above_hull_meV_per_atom": 90, "magnetic_order": "ferromagnetic"}, "notes_on_the_results": {"notes": ["Every transition is moved up by 0.24 eV, which makes the least direct gap 0.75 eV, as in HSE06. The band gap in HSE06 is 0.68 eV, and without phonons nothing is absorbed between the two.", "The transition across r²SCAN+U's least direct gap, at a point near k = (0.26, 0, −0.58), is weak: its Kane energy 2|p|²/m is 0.71 eV, as a mean over polarisations. No transition at that point up to 3.0 eV higher has a mean Kane energy of 1 eV.", "Some polarisation reaches 1 per μm at 0.75 eV, and at 1.14 eV all of them do, a spread of 0.39 eV. The first polarisation lies at 3° from c and the last perpendicular to the bc plane, 87° apart.", "Up to 8 eV, the mean ε₂, smoothed by 0.1 eV, has peaks of 13 at 1.0 eV, 4.5 at 3.9 eV and 4.7 at 5.5 eV.", "Light of 589 nm lies above the direct gap, so the index there is the real part of a complex one, which we haven't tested and which can change fast with the wavelength. The mean index doesn't rise from 656 nm to 486, where it is 1.96 and 1.94, so it has no Abbe number.", "The mean indices, the absorption, its onsets and the efficiency are from n and k averaged over the three principal polarisations, whose permittivities are the eigenvalues of the complex tensor. The electronic permittivity is the mean of those eigenvalues in the static limit, and so needn't be the mean index squared. At 589 nm the three polarisations have indices of 0.87, 1.87 and 2.84, and coefficients 4πk/λ of 25, 26 and 11 per μm. The onsets that are given for single polarisations are for linear ones, which needn't be these. Where the polarisations differ much, a real film or powder can be far from their mean, depending on its grains' size and orientation. Strong transitions at lower photon energies push at least one polarisation's ε₁ near or below zero there. Local fields and those transitions' lifetimes would move and weaken that resonance, so the values at this wavelength are only rough.", "Sunlight (AM1.5G) offers 61.1 mA/cm² above the band gap of 0.68 eV, of which a film 500 nm thick on a mirror, with no reflection at its front, absorbs 57.7 by direct transitions. With only the radiative loss of a perfect absorber with that gap, a film's efficiency would be 21.3%.", "Where absorption is strong near so narrow a direct gap, a small error in that gap changes the index greatly, even at long wavelengths. So the index, the permittivity and any birefringence may be far off.", "HSE06 can hold up moments and open a false gap in a compound of a 4d or 5d metal that is really a metal, as many ruthenates and molybdates are.", "The remaining notes are on the crystal's structure and ground state.", "The crystal lies 90 meV per atom above another structure of this formula, a measured one (COD 2101621) in space group Pcca."]}, "run_times": {"this_property": ["HSE06 single point with band energies, 2 runs (14 atoms, 45 k-points, bands at 9 k-points, spin-polarised): 4.3 to 4.4 min each on 16 vCPUs (Intel Xeon).", "PBEsol+U single point, 2 runs (14 atoms, 16 k-points, spin-polarised): 11 to 30 s each on 4 vCPUs (Intel Xeon).", "PBEsol+U search for the lowest filling of the orbitals (14 atoms, 16 k-points, spin-polarised, light settings): 3.1 min on 4 vCPUs (Intel Xeon).", "r²SCAN+U single point with independent-particle optics, 2 runs (14 atoms, 245 k-points, spin-polarised): 63 s (1 k-point for the optics, 53 empty bands) and 29 min (76 empty bands, k·p interpolation between the k-points) on 16 vCPUs (Intel Xeon).", "Together these used 11 vCPU-hours."]}}